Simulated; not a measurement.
{"formula": "Rb2GeO2S", "space_group": "P-1", "property": "spin–orbit splittings at the band edges", "method": {"name": "r²SCAN with spin–orbit coupling", "program": "dft", "known_error": "In our tests on 11 semiconductors with no atom heavier than tellurium, r²SCAN's split-off energies were typically 5% under the measured ones (in Carrier and Wei, arXiv:cond-mat/0403409), while its gaps are usually too narrow, and its spin splittings have had only one test against measurement (Sakano et al., arXiv:1205.3005)."}, "notes": ["The bands, and so the gap, were made self-consistent with spin–orbit coupling, with no atom moved.", "The crystal has an inversion, which with time reversal keeps every level twofold, so no band's spins are split.", "Coordinates of k are in the reciprocal axes of the conventional cell.", "The remaining notes are on the crystal's structure and ground state.", "The gap in r²SCAN is typically 20 to 30% too narrow, by our tests."], "caution": "The crystal's structure or ground state is in some doubt; see the notes after the results.", "structure": {"cell": {"a": 6.783, "b": 6.643, "c": 7.242, "alpha": 74.01, "beta": 68.94, "gamma": 70.52}, "sites": [["Rb", "2i", 0.1096, 0.143, 0.2047], ["Rb", "2i", 0.4129, 0.5562, 0.2635], ["Ge", "2i", 0.3786, 0.0283, 0.6872], ["O", "2i", 0.3705, 0.8992, 0.4949], ["O", "2i", 0.436, 0.839, 0.8874], ["S", "2i", 0.1161, 0.3183, 0.7306]], "relaxed_in": "r²SCAN", "starting_structure": "a calculated one from the Open Quantum Materials Database"}, "values": {"r²SCAN_gap_without_the_coupling_eV": 3.47, "r²SCAN_gap_with_the_coupling_eV": 3.47, "valence_top_at": "zone-boundary point k = (0.5, 0.5, 0)", "conduction_bottom_at": "Γ", "valence_spin_splitting_meV": 0, "valence_spin_splitting_coefficient_α_eV_Å": 0, "conduction_spin_splitting_meV": 0, "conduction_spin_splitting_coefficient_α_eV_Å": 0}, "ground_state": {"method": "r²SCAN", "program": "dft", "energy_above_hull_meV_per_atom": 14, "magnetic_order": "none"}, "notes_on_the_results": {"notes": ["Without the coupling, neither edge is a threefold level that lies clear of the other bands, so no split-off energy is given.", "The remaining notes are on the crystal's structure and ground state.", "The crystal's relaxation moved far from the starting structure."]}, "run_times": {"this_property": ["r²SCAN+SOC single point with band energies (12 atoms, 36 k-points, with a search for the band edges over many further k-points): 22 s on 16 vCPUs (Intel Xeon)."]}}